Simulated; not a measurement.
{"formula": "LiPuZrSe4", "space_group": "Imma", "property": "plasma frequency and Fermi velocity", "method": {"name": "r²SCAN+rVV10", "program": "The DFT code and BoltzTraP2 26.3.1", "known_error": "In our tests on 28 metals, its plasma frequencies missed the measured ones by 13% in the median and were mostly too high, most of all in the magnets Fe and FeSn, at 1.7 and 2.6 times the measured."}, "notes": ["BoltzTraP2 interpolated the bands from 1719 irreducible k-points. The sums over the Fermi surface are at 300 K, without spin–orbit coupling. The plasma frequency is Drude's, unscreened. All electrons are taken to have one mean free path λ, which isn't calculated. Correlations that make electrons heavier are left out.", "In reality an actinide's 5f bands are much changed by spin–orbit coupling and by correlation, which are left out, so these figures are only a rough guide wherever those bands reach the Fermi level.", "These are the figures of the magnetic order that is given, and can change much with that order.", "The remaining notes are on the crystal's structure and ground state.", "A partly filled 5f shell has several states in r²SCAN, and a calculation can end in one that is up to 0.1 eV per atom above the lowest, with another gap and another ranking of the magnetic orders.", "r²SCAN puts the filled 5f levels of plutonium too high and the empty ones too low, which can close a gap, and then makes its magnetic order unreliable.", "r²SCAN+rVV10 can give a metal moments that are too large, or that the real one lacks, and can choose the wrong order."], "caution": "Some of these results are doubtful; see the notes after them.", "structure": {"cell": {"a": 7.813, "b": 8.351, "c": 11.494}, "sites": [["Li", "4e", 0, 0.25, 0.6279], ["Pu", "4a", 0, 0, 0], ["Zr", "4c", 0.25, 0.25, 0.25], ["Se", "8h", 0, 0.0239, 0.2519], ["Se", "8i", 0.252, 0.25, 0.017]], "relaxed_in": "r²SCAN+rVV10", "starting_structure": "a calculated one from the Alexandria database"}, "values": {"plasma_frequency_eV": 0.19, "rms_fermi_velocity_1e5_m_per_s": 1.51, "resistivity_times_mean_free_path_1e-16_ohm_m2": null, "lowest_plasma_frequency_eV": 0.14, "highest_plasma_frequency_eV": 0.23, "resistivity_times_mean_free_path_along_best_axis_1e-16_ohm_m2": null, "resistivity_times_mean_free_path_along_worst_axis_1e-16_ohm_m2": null, "spin_polarisation_of_current_percent": 97}, "ground_state": {"method": "r²SCAN+rVV10", "program": "dft", "energy_above_hull_meV_per_atom": 47, "magnetic_order": "ferromagnetic", "kind_of_order_is_decided_in_this_method": false}, "notes_on_the_results": {"notes": ["The plasma frequency is 0.23 eV along a, 0.18 along c and 0.14 along b, with a root mean square of 0.19.", "The resistivity times λ is 2000 × 10⁻¹⁶ Ω m² along a, 2600 along c and 4300 along b, with a harmonic mean of 2700. A product of over 999 isn't given as a value, since it is only rough, and the k-mesh's noise can make it far too low.", "The mean plasma frequency is 0.19 eV for the majority spin and 0.02 eV for the minority spin, which add in squares. In these sums the two spins have 0.02 and 0.00 states per eV and atom. With one relaxation time, the current's spin polarisation is 97%, in favour of the majority spin.", "A plasma frequency under 0.2 eV may be mostly the k-mesh's noise.", "In this method it has few carriers, whose number rests on a slight overlap of the bands, so these figures are only rough.", "The remaining notes are on the crystal's structure and ground state.", "The ground state's moments on plutonium are the spins alone, without the orbital moments that spin–orbit coupling brings. The real moments on plutonium, and their order, may be quite different, or they may vanish.", "The magnetic order is undecided, since the lowest states are too close to rank with confidence.", "The ground state's bands, in r²SCAN+rVV10, touch or overlap only slightly, and that functional can close a real gap.", "Spin–orbit coupling takes the ground state's density of states at the Fermi level from 0.03 to 0.21 per eV per atom."]}, "run_times": {"this_property": ["r²SCAN+rVV10 single point with band energies, 13 runs (14 atoms, 288 k-points, spin-polarised): from 2.1 min (bands at 244 k-points) to 7.7 min (bands at 429 k-points) on 16 vCPUs, summing to 55 min.", "BoltzTraP2, band interpolation and Boltzmann transport, 5 runs (14 atoms, 9 bands): from 2 s (38 irreducible k-points) to 16 s (1,719 irreducible k-points) on 4 vCPUs (AMD EPYC), summing to 27 s.", "Together these used 15 vCPU-hours."]}}